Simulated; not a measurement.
{"formula": "Na2S2O6·2H2O", "space_group": "Pnma", "property": "surface energy and band edges", "of": {"face": "(0 0 1)", "termination": "2 H, with O at 0.12 Å beneath it as cut"}, "method": {"name": "r²SCAN on a slab, with HSE06 for the band edges that are marked so", "program": "dft", "known_error": "In our tests on ten faces, ionisation energies were on average 0.4 eV off in HSE06 and 0.8 in r²SCAN, and up to 1.1 and 1.7 too low (MgO), and seven faces' affinities 0.3 and 0.4 eV off on average, and up to 0.9 and 1.2; the surface energy is untested."}, "notes": ["The band edges are the crystal's own, and leave out the face's states in the gap.", "The cut breaks 11.6 Na–O (2.33 to 2.44 Å) bonds per nm², besides 5.8 H···O (1.81 Å) hydrogen bonds, for the two new faces together.", "The slab is bare and stoichiometric. A learned potential (PET-OMat) chose its cut and starting positions, from which r²SCAN relaxed it, with its middle held. A reconstruction may have been missed.", "The remaining notes are on the crystal's structure and ground state.", "The gap in r²SCAN is typically 20 to 30% too narrow, by our tests."], "caution": "Some of these results are doubtful; see the notes after them.", "values": {"surface_energy_J_per_m2": 0.34, "ionisation_energy_eV": 7.58, "electron_affinity_eV": 1.3, "ionisation_energy_hse06_eV": 8.29, "electron_affinity_hse06_eV": 0.95, "gap_at_face_eV": 5.85, "filled_surface_states_above_valence_top_eV": 0.28, "empty_surface_states_below_conduction_bottom_eV": 0.15, "tensile_surface_stress_averaged_over_directions_N_per_m": 0.3, "outer_atoms_move_out_from_slab_middle_A": {"H": 0.17}}, "structure": {"cell": {"a": 6.433, "b": 10.688, "c": 10.516}, "sites": [["Na", "8d", 0.0664, 0.0608, 0.1528], ["H", "8d", 0.184, 0.5671, 0.3914], ["H", "8d", 0.2139, 0.1232, 0.7713], ["S", "4c", 0.2499, 0.25, 0.5437], ["S", "4c", 0.4935, 0.25, 0.0907], ["O", "4c", 0.0867, 0.25, 0.2825], ["O", "4c", 0.1421, 0.25, 0.6666], ["O", "8d", 0.1188, 0.635, 0.561], ["O", "8d", 0.1343, 0.6353, 0.0194], ["O", "8d", 0.2516, 0.0443, 0.8113]], "relaxed_in": "r²SCAN", "starting_structure": "a calculated one from the Materials Project", "slab": {"atoms": 128, "thickness_A": 21.0, "surface_cell": {"a": 6.43, "b": 10.69, "gamma": 90.0}}}, "ground_state": {"method": "r²SCAN", "program": "dft", "energy_above_hull_meV_per_atom": 29, "magnetic_order": "none"}, "notes_on_the_results": {"notes": ["Relaxing moves H atoms by up to 2.1 Å, so the values are of a face that has rearranged, and may no longer end as it was cut.", "The lowest of the face's empty states lies only 1.45 eV under the vacuum level, and so may reach well outside the face.", "The gap is wider than any in our tests, so the band edges may be off by more than in those.", "The remaining notes are on the crystal's structure and ground state.", "Learned potentials relaxed some other structures of this formula and put them higher, and DFT didn't calculate them, so one may still be lower."]}, "run_times": {"this_property": ["The learned potential PET-OMat, first guess at the structure, which DFT may not use (64 atoms): 61 s on 4 vCPUs (AMD EPYC).", "The learned potential PET-OMat, screening and relaxations of candidate slabs, 4 runs: from 6.2 min (at most 128 atoms, 1 face) to 26 min (at most 200 atoms, 6 faces) on 16 vCPUs, summing to 51 min.", "r²SCAN relaxation in a fixed cell, 8 runs (6 k-points, cell with vacuum): from 23 s (64 atoms, 7 steps) to 1.9 min (128 atoms, 8 steps) on 16 vCPUs, summing to 7.3 min.", "r²SCAN single point, 14 runs: from 9 s (64 atoms, 24 k-points) to 1.8 min (128 atoms, 8 k-points, cell with vacuum) on 16 vCPUs, summing to 7.1 min.", "r²SCAN single point (64 atoms, 4 k-points, cell with vacuum): 77 s on 4 vCPUs (Intel Xeon).", "r²SCAN single point with band energies, 4 runs (8 k-points, bands at 14 k-points, cell with vacuum): from 62 s (128 atoms) to 4.5 min (192 atoms) on 16 vCPUs, summing to 9.3 min.", "r²SCAN single point with band energies, 2 runs (64 atoms, 12 k-points, bands at 1 k-point): 47 to 59 s each on 4 vCPUs (Intel Xeon).", "HSE06 single point with band energies (64 atoms, 12 k-points, bands at 1 k-point): 43 s on 32 vCPUs (Intel Xeon).", "HSE06 single point, 4 runs (cell with vacuum): from 61 s to 2.3 min (both of those: 128 atoms, 2 k-points) on 16 vCPUs, summing to 7.2 min.", "Together these used 22 vCPU-hours.", "These runs were for 4 cuts of its faces together."]}}